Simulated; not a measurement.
{"material": "amorphous SiO₂/largely crystalline HfO₂ with an oxide layer of 75% P and 25% Ti", "family": "dipole layers between amorphous silica and largely crystalline hafnia", "design": {"dopant": "P", "codopant": "Ti", "share": 25}, "added_cations_1e14_per_cm2": {"P": 5.44, "Ti": 1.81}, "method": "Learned potentials made this structure. NEP89 quenched the two films, and PET-MAD relaxed them, and then, with every mass set to 25 u, melted the middle of the stack at 5000 K, held it at 3200 K for 4.5 ps, cooled it to 1400 K in 9 ps and then to 100 K, and relaxed it. r²SCAN at 500 eV (PAW, Γ point, dipole correction) then relaxed it for up to 12 steps, towards 0.12 eV/Å. Atoms tagged 0 stayed where the potentials put them, and those tagged 2 moved as one body. The undoped stacks' and crystalline oxides' values were calculated beforehand in the DFT code, with the same PAW files. A threshold shift is the vacuum step of a blank, which is the same stack with a layer of HfO₂, less this stack's. Each film's order is measured by the strongest Bragg peak of its outermost 12 cations, which is 1 in a perfect crystal. With only that many atoms, even a glass has a sizeable peak by chance. They are mostly atoms that are held during the melt, so either film can be less ordered nearer the layer. A cell counts only if a chain of bonds to oxygen joins the silica to the hafnia. By our own rule, a bond is within 1.25 times the sum of two covalent radii, or 3.1 Å for Ag, Cd, Hg, Tl, Pb, Bi and Po. This test wasn't applied to the blank's cells, or to those of the check against measurements. In trials with P alone, no chain of bonds joined the silica to the hafnia in 3 of 16 cells. The shift of such a cell is that of two separate faces with the oxide between them, and not of a bonded gate stack.", "check_against_measurements": "This method missed its check: for six elements, differences between mean shifts were 0.32 V off, where 0.25 was allowed and predicting no change gives 0.44. That supports a large change's direction, and not its size. The other quantities are unchecked. No measured shift was compared for P. Measured with Ti alone, in other stacks: about +0.25 V for 1 nm of its oxide (Maeng et al., Applied Physics Letters 96, 082905, 2010).", "limits": "There is no silicon channel, gate metal or fixed charge, and the layer was put at the interface by hand. The potentials have no explicit long-range electrostatics. PET-MAD's energies favour large dipoles more than r²SCAN's do, so it probably exaggerates differences between layers. The slab's free faces can set its gap. The melt's height is fixed by an assumed volume for each oxide, which the added thickness mostly repeats.", "zero_of_the_shifts": "The blank only adds HfO₂ to HfO₂, which should shift nothing, yet its vacuum step lies 0.26 ± 0.05 V from that of the stack with no layer, for an unknown cause. So the zero of these shifts is unsure by about that much, and those from the blank were mostly more negative than the measured ones.", "threshold_shift_of_all_cells_V": {"mean": -0.419, "standard_error": 0.09, "cells": 112, "mean_from_the_stack_with_no_layer": -0.178}, "r2SCAN": {"vacuum_step_hafnia_less_silica_eV": -0.881, "slab_gap_eV": 3.034, "highest_filled_state_shares": {"O": 0.94, "Si": 0.0, "Hf": 0.05, "P": 0.0, "Ti": 0.0}, "lowest_empty_state_shares": {"O": 0.22, "Si": 0.0, "Hf": 0.02, "P": 0.01, "Ti": 0.74}, "threshold_shift_V": -1.063, "largest_force_left_eV_per_angstrom": 0.07, "dopants": {"P": {"effective_coordination_number": 3.92, "oxygen_bond_angstrom": 1.536, "share_of_its_oxygens_on_Si": 0.18, "share_of_its_oxygens_on_Hf": 0.5}, "Ti": {"effective_coordination_number": 3.31, "oxygen_bond_angstrom": 1.792, "share_of_its_oxygens_on_Si": 0.12, "share_of_its_oxygens_on_Hf": 0.12}}, "strongest_Bragg_peak_of_the_outermost": {"Hf": 1.0, "Si": 0.67}, "fewest_bonds_to_cut_to_part_the_films": 3, "Si_O_Si_bridges": 46, "oxygens_on_one_Si": 5, "O_O_bonds": 0}, "structure_from_the_learned_potentials": {"cell_angstrom": [10.5, 10.5, 30.0], "elements": "O O O O O Si Si O Si Si Si Si O O O O O O Si O O O Si O Si Si O Si Si O O O O O O Si O O O O Si O O O O Si Si Si O O O Si Si Si O O O O O O O Si O O O Si O O Si Si O O Hf Hf O Hf Hf O Hf O O O O O Hf O O O O Hf O O Hf Hf Hf Hf Hf O Hf O O Hf Hf O O O O O O O O Hf O O Hf O Hf O O O O O Hf O O Hf O O O O O Hf O O O O Hf O Hf O O O Hf O O O O O P O O O P O O O P O O Ti O P O O O Ti O P O P O", "tags": "111000101010110100111100010011000101110011101011010100111101110001110000212121122211121111122121111122212111222222222221211111122122211121121222111111111111111111111111111", "positions_angstrom": [[7.235, 0.752, 9.748], [1.238, 7.893, 9.487], [9.702, 8.653, 12.827], [3.056, 2.138, 5.276], [9.836, 2.84, 7.569], [6.588, 8.017, 8.526], [10.029, 7.104, 12.24], [6.633, 6.939, 7.322], [2.776, 8.23, 9.283], [5.746, 5.693, 6.834], [6.437, 3.908, 12.727], [9.728, 3.36, 6.015], [9.205, 9.764, 10.492], [3.888, 1.763, 13.31], [7.892, 8.933, 8.371], [2.452, 1.685, 11.141], [4.562, 0.267, 6.444], [6.863, 2.815, 7.509], [6.962, 6.652, 11.558], [0.472, 3.274, 11.87], [6.621, 2.386, 12.017], [6.666, 7.313, 10.063], [1.737, 2.535, 6.11], [1.404, 1.349, 7.186], [3.181, 6.99, 6.689], [0.763, 6.384, 9.891], [0.522, 5.616, 8.518], [4.098, 9.515, 7.31], [9.423, 10.05, 12.085], [2.782, 9.999, 12.449], [2.936, 9.624, 8.462], [5.341, 8.984, 8.199], [10.031, 4.957, 6.14], [0.123, 0.671, 12.115], [1.696, 6.51, 6.288], [0.825, 1.837, 11.23], [3.488, 8.221, 10.736], [1.261, 7.728, 12.166], [3.284, 7.019, 8.324], [5.412, 4.876, 8.195], [3.502, 0.857, 12.019], [0.378, 1.748, 9.694], [6.471, 5.068, 11.605], [1.871, 3.975, 6.879], [5.092, 3.975, 13.626], [6.883, 3.196, 5.914], [1.225, 4.68, 12.24], [3.63, 3.272, 13.923], [3.531, 8.483, 6.188], [2.511, 4.186, 13.17], [0.426, 2.668, 5.154], [2.657, 8.411, 12.139], [5.512, 3.273, 8.309], [0.095, 1.511, 8.142], [9.897, 6.707, 10.641], [8.319, 6.724, 12.388], [1.705, 5.394, 10.83], [7.497, 8.272, 16.03], [6.562, 4.777, 5.785], [4.979, 0.617, 11.268], [8.069, 0.151, 12.733], [8.454, 10.231, 9.159], [9.449, 0.382, 8.044], [4.343, 6.039, 6.109], [8.344, 2.953, 5.307], [6.149, 1.567, 10.616], [5.481, 2.772, 9.814], [5.347, 9.633, 13.61], [0.892, 5.282, 6.98], [4.426, 1.811, 6.067], [4.299, 2.592, 7.49], [5.72, 2.302, 5.219], [7.42, 1.832, 24.416], [0.463, 2.861, 20.606], [2.167, 0.688, 24.835], [0.499, 8.195, 20.661], [3.919, 1.839, 24.415], [2.114, 9.508, 21.138], [8.977, 0.444, 19.715], [2.164, 5.942, 24.843], [0.416, 3.092, 22.837], [9.167, 8.382, 24.784], [5.681, 9.524, 21.25], [5.537, 9.606, 16.843], [3.863, 3.155, 20.709], [5.672, 0.688, 24.838], [4.139, 4.962, 19.516], [0.161, 5.69, 12.932], [3.885, 9.884, 19.142], [7.54, 3.163, 20.758], [9.304, 4.328, 21.163], [0.414, 5.617, 23.028], [3.915, 7.092, 24.413], [1.85, 0.289, 18.988], [9.168, 9.75, 23.306], [5.812, 5.683, 18.784], [7.309, 8.362, 20.673], [5.688, 3.852, 21.297], [9.268, 5.516, 19.428], [9.04, 9.587, 21.233], [9.165, 5.94, 24.846], [0.416, 1.835, 24.416], [5.668, 9.753, 23.31], [3.191, 3.032, 15.475], [5.667, 5.944, 24.842], [0.122, 1.522, 19.038], [7.112, 1.402, 19.925], [0.457, 4.39, 19.158], [7.419, 0.367, 23.018], [5.666, 3.13, 24.79], [9.168, 3.127, 24.798], [2.166, 9.756, 23.307], [2.164, 8.383, 24.779], [0.416, 8.343, 22.826], [7.418, 7.089, 24.415], [0.416, 0.37, 23.02], [9.166, 4.499, 23.323], [7.426, 3.09, 22.837], [5.663, 8.384, 24.785], [4.69, 1.834, 19.636], [3.918, 8.344, 22.827], [7.244, 1.574, 17.437], [2.205, 5.39, 19.071], [0.385, 7.008, 18.781], [2.11, 4.294, 21.09], [5.681, 0.566, 18.539], [2.39, 7.101, 20.269], [7.422, 8.339, 22.828], [3.916, 5.616, 23.03], [1.752, 8.904, 17.59], [3.92, 0.37, 23.022], [5.667, 4.504, 23.32], [2.169, 3.129, 24.79], [9.24, 1.847, 21.126], [8.38, 6.279, 17.752], [7.315, 5.171, 19.913], [0.415, 7.091, 24.412], [5.602, 7.286, 20.089], [3.943, 8.547, 20.619], [9.166, 0.683, 24.836], [2.198, 1.75, 20.455], [7.419, 5.616, 23.029], [2.164, 4.502, 23.319], [3.919, 3.092, 22.833], [2.899, 3.615, 17.864], [8.151, 3.377, 16.057], [9.132, 7.141, 20.608], [9.474, 5.268, 15.21], [7.495, 3.06, 17.479], [10.485, 7.546, 16.375], [6.288, 3.984, 17.631], [2.143, 6.427, 17.269], [1.109, 7.564, 17.438], [5.906, 7.394, 12.632], [7.425, 9.557, 19.09], [5.644, 7.129, 17.38], [3.267, 2.43, 16.971], [2.236, 1.306, 17.232], [7.79, 3.974, 13.675], [6.455, 0.723, 13.383], [7.149, 5.689, 15.41], [5.068, 8.162, 13.641], [0.169, 9.625, 19.366], [6.61, 1.531, 14.754], [8.506, 3.403, 18.591], [8.728, 6.84, 16.158], [3.61, 7.775, 13.348], [8.119, 4.589, 15.057], [5.253, 7.691, 15.105], [6.006, 8.257, 16.43], [4.637, 1.788, 17.089]]}, "structure_after_r2SCAN": {"cell_angstrom": [10.5, 10.5, 30.0], "elements": "O O O O O Si Si O Si Si Si Si O O O O O O Si O O O Si O Si Si O Si Si O O O O O O Si O O O O Si O O O O Si Si Si O O O Si Si Si O O O O O O O Si O O O Si O O Si Si O O Hf Hf O Hf Hf O Hf O O O O O Hf O O O O Hf O O Hf Hf Hf Hf Hf O Hf O O Hf Hf O O O O O O O O Hf O O Hf O Hf O O O O O Hf O O Hf O O O O O Hf O O O O Hf O Hf O O O Hf O O O O O P O O O P O O O P O O Ti O P O O O Ti O P O P O", "tags": "111000101010110100111100010011000101110011101011010100111101110001110000212121122211121111122121111122212111222222222221211111122122211121121222111111111111111111111111111", "positions_angstrom": [[7.236, 0.756, 9.741], [1.226, 7.914, 9.447], [9.694, 8.689, 12.83], [3.056, 2.138, 5.276], [9.836, 2.84, 7.569], [6.588, 8.017, 8.526], [10.022, 7.153, 12.215], [6.633, 6.939, 7.322], [2.771, 8.232, 9.278], [5.746, 5.693, 6.834], [6.457, 3.937, 12.682], [9.728, 3.36, 6.015], [9.212, 9.783, 10.494], [3.917, 1.815, 13.254], [7.892, 8.933, 8.371], [2.438, 1.738, 11.124], [4.562, 0.267, 6.444], [6.863, 2.815, 7.509], [6.956, 6.675, 11.544], [0.455, 3.325, 11.834], [6.611, 2.402, 11.999], [6.656, 7.333, 10.055], [1.737, 2.535, 6.11], [1.404, 1.349, 7.186], [3.181, 6.99, 6.689], [0.75, 6.415, 9.874], [0.522, 5.616, 8.518], [4.098, 9.515, 7.31], [9.42, 10.088, 12.087], [2.775, 10.048, 12.412], [2.936, 9.624, 8.462], [5.341, 8.984, 8.199], [10.031, 4.957, 6.14], [0.113, 0.717, 12.114], [1.696, 6.51, 6.288], [0.812, 1.877, 11.223], [3.476, 8.23, 10.729], [1.246, 7.792, 12.133], [3.284, 7.019, 8.324], [5.412, 4.876, 8.195], [3.498, 0.9, 11.98], [0.364, 1.766, 9.689], [6.494, 5.086, 11.553], [1.871, 3.975, 6.879], [5.112, 4.024, 13.574], [6.883, 3.196, 5.914], [1.222, 4.722, 12.21], [3.649, 3.327, 13.865], [3.531, 8.483, 6.188], [2.517, 4.22, 13.113], [0.426, 2.668, 5.154], [2.649, 8.456, 12.129], [5.512, 3.273, 8.309], [0.095, 1.511, 8.142], [9.885, 6.757, 10.614], [8.314, 6.77, 12.368], [1.704, 5.444, 10.808], [7.562, 8.361, 15.897], [6.562, 4.777, 5.785], [4.947, 0.64, 11.201], [8.065, 0.196, 12.712], [8.454, 10.23, 9.16], [9.449, 0.382, 8.044], [4.343, 6.039, 6.109], [8.344, 2.953, 5.307], [6.148, 1.573, 10.601], [5.492, 2.792, 9.815], [5.358, 9.674, 13.511], [0.892, 5.282, 6.98], [4.426, 1.811, 6.067], [4.299, 2.592, 7.49], [5.72, 2.302, 5.219], [7.503, 1.952, 24.311], [0.539, 2.983, 20.513], [2.25, 0.808, 24.73], [0.583, 8.31, 20.554], [4.002, 1.958, 24.31], [2.2, 9.634, 21.017], [9.054, 0.577, 19.611], [2.247, 6.062, 24.738], [0.499, 3.212, 22.732], [9.25, 8.501, 24.679], [5.766, 9.652, 21.139], [5.621, 9.713, 16.737], [3.943, 3.281, 20.609], [5.754, 0.808, 24.733], [4.201, 5.09, 19.427], [0.169, 5.746, 12.895], [3.977, 9.992, 19.042], [7.617, 3.286, 20.659], [9.388, 4.45, 21.051], [0.497, 5.737, 22.923], [3.997, 7.212, 24.308], [1.934, 0.394, 18.94], [9.25, 9.869, 23.201], [5.877, 5.797, 18.72], [7.394, 8.493, 20.577], [5.771, 3.984, 21.179], [9.352, 5.638, 19.317], [9.106, 9.716, 21.125], [9.247, 6.06, 24.741], [0.499, 1.954, 24.311], [5.751, 9.873, 23.205], [3.217, 3.106, 15.41], [5.749, 6.064, 24.737], [0.209, 1.642, 18.954], [7.185, 1.531, 19.837], [0.538, 4.517, 19.059], [7.502, 0.486, 22.913], [5.749, 3.25, 24.685], [9.251, 3.246, 24.693], [2.249, 9.875, 23.202], [2.246, 8.503, 24.674], [0.499, 8.463, 22.721], [7.5, 7.209, 24.31], [0.499, 0.49, 22.915], [9.249, 4.619, 23.218], [7.509, 3.209, 22.732], [5.746, 8.504, 24.68], [4.76, 1.95, 19.54], [4.0, 8.464, 22.722], [7.326, 1.682, 17.359], [2.277, 5.507, 18.958], [0.462, 7.13, 18.655], [2.185, 4.414, 20.987], [5.75, 0.676, 18.458], [2.462, 7.227, 20.16], [7.504, 8.458, 22.723], [3.999, 5.736, 22.925], [1.825, 9.022, 17.482], [4.003, 0.49, 22.917], [5.75, 4.624, 23.215], [2.252, 3.249, 24.685], [9.311, 1.971, 21.024], [8.487, 6.399, 17.615], [7.403, 5.31, 19.806], [0.498, 7.211, 24.307], [5.683, 7.4, 20.014], [4.036, 8.664, 20.524], [9.248, 0.803, 24.731], [2.279, 1.875, 20.379], [7.502, 5.736, 22.924], [2.247, 4.622, 23.214], [4.002, 3.212, 22.728], [2.977, 3.714, 17.792], [8.195, 3.482, 15.976], [9.216, 7.265, 20.491], [9.511, 5.349, 15.106], [7.562, 3.168, 17.406], [10.584, 7.649, 16.242], [6.355, 4.087, 17.573], [2.237, 6.546, 17.152], [1.198, 7.679, 17.323], [5.879, 7.397, 12.601], [7.505, 9.673, 18.986], [5.762, 7.248, 17.327], [3.332, 2.52, 16.906], [2.306, 1.405, 17.172], [7.82, 4.023, 13.606], [6.461, 0.78, 13.373], [7.178, 5.783, 15.302], [5.07, 8.207, 13.602], [0.247, 9.736, 19.275], [6.63, 1.596, 14.739], [8.593, 3.525, 18.494], [8.831, 6.96, 16.026], [3.602, 7.832, 13.338], [8.148, 4.685, 14.972], [5.283, 7.764, 15.066], [6.086, 8.358, 16.35], [4.706, 1.888, 16.998]]}, "notes_on_the_results": {"note": "This is one small cell. Its step scatters from cell to cell by 0.6 to 1.2 V, depending on the layer, so only the mean of many is a prediction. A state's shares are as the DFT code divides it among the atoms, and another division would give other shares. In 32 of the 112 cells in the mean, cutting 3 bonds or fewer would part the two films. The other 80 have a mean shift of −0.44 ± 0.11 V."}, "run_times": ["melt and quench of 2 cells with the learned potential PET-MAD, 64 runs (171 atoms): 2,286 to 6,537 s each on 4 vCPUs (AMD EPYC, Intel Xeon).", "r²SCAN relaxation, 127 runs (171 atoms): 95 to 1,172 s each on 16 vCPUs (AMD EPYC, Intel Xeon).", "HSE06 single point, 3 runs (171 atoms): 509 to 821 s each on 16 vCPUs (AMD EPYC, Intel Xeon)."]}